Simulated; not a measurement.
{"formula": "Ca2SiSe4", "space_group": "Pnma", "property": "point defect", "of": {"defect": "Br on Se's site", "site": ["Se", "4c", 0.4085, 0.25, 0.2464]}, "method": {"name": "HSE06 supercell at one k-point, with the atoms held where r²SCAN+rVV10 left them after a search in PBEsol, and corrected for its size", "program": "VASP 6.6.1, with our DFT code for the band gap and the permittivities, and pydefect 0.10.1 for the correction"}, "notes": ["Only the nearest neighbours are listed, so longer bonds may be left out.", "The remaining notes are on the crystal's structure and ground state.", "The gap in r²SCAN+rVV10 is typically 20 to 30% too narrow, by our tests."], "caution": "Some of these results are doubtful; see the notes after them.", "structure": {"cell": {"a": 14.038, "b": 8.527, "c": 6.521}, "sites": [["Ca", "4a", 0, 0, 0], ["Ca", "4c", 0.2275, 0.25, 0.4767], ["Si", "4c", 0.4074, 0.25, 0.9005], ["Se", "4c", 0.0586, 0.25, 0.7297], ["Se", "4c", 0.4085, 0.25, 0.2464], ["Se", "8d", 0.1702, 0.5399, 0.2606]], "relaxed_in": "r²SCAN+rVV10", "starting_structure": "a calculated one from the Materials Project"}, "values": {"host_band_gap_eV": 3.46, "stable_charges": [1, 0, -1], "transition_levels": [{"charges": "+1/0", "above_valence_band_eV": 2.41, "below_conduction_band_eV": 1.04}, {"charges": "0/-1", "above_valence_band_eV": 2.73, "below_conduction_band_eV": 0.72}]}, "ground_state": {"method": "r²SCAN+rVV10", "program": "our DFT code", "energy_above_hull_meV_per_atom": 8, "magnetic_order": "none"}, "notes_on_the_results": {"notes": ["Charges from +1 to −1 were calculated, in a supercell of 56 atoms whose images lie 10.7 Å apart. There, at one mean-value k-point, away from Γ, VASP relaxed twelve defect structures with PBEsol, and then, with r²SCAN+rVV10, the best at each charge that the defect held. A relaxation stops, often at its first step in the second functional, once it is predicted to gain under 4 meV more in the first or 8 meV in the second, and that gain is counted. One that runs out of steps may have up to 50 meV left. The size correction (after Kumagai and Oba) uses a static permittivity of 7.8 to 8.6 by axis. Of three sites it is on the one that is lowest at a charge of +1, by 0.00 and 0.05 eV in PBEsol. Its other charges were started only there, and on another site its levels may differ.", "VASP then ran HSE06 on three of the defect's structures and on the perfect cell, with the atoms held. Those are the states that were stable in r²SCAN or might become so, and the hybrid hasn't tested any other charge. The valence-band top is the perfect cell's highest level, moved by r²SCAN's step from its k-point to the true top, and the gap of 3.5 eV is HSE06's by our DFT code.", "As the Fermi level rises through the gap, the defect's charge goes from +1 to 0, then −1. (+1/0) lies 2.41 eV above the valence-band top and 1.04 eV below the conduction-band bottom. (0/−1) lies 2.73 eV above the valence-band top and 0.72 eV below the conduction-band bottom.", "Counting from the valence-band top, the study from r²SCAN+rVV10's energies, in the same gap, has (+1/0) at 2.26 eV; (0/−1) at 2.72 eV.", "At a charge of +1, it has 1 Si at 2.38 Å and 3 Ca at 3.13 to 3.23 Å, where Se had 1 Si at 2.26 Å and 3 Ca at 2.95 to 2.99 Å. At a charge of 0, with one unpaired electron and 44% of the atoms' spin on one Si, it has 1 Si at 2.83 Å and 3 Ca at 2.92 Å, where Se had 1 Si at 2.26 Å and 3 Ca at 2.95 to 2.99 Å, and lies 0.3 Å off the site. At a charge of −1, it has 3 Ca at 2.82 to 2.85 Å and 1 Si at 3.01 Å, where Se had 1 Si at 2.26 Å and 3 Ca at 2.95 to 2.99 Å, and lies 0.6 Å off the site.", "HSE06 often makes so wide a gap too narrow, by a few tenths of an eV or, in the widest, by over 2 eV, so levels may lie further from one edge or both than is given, and one just inside the true gap may be missed.", "The remaining notes are on the crystal's structure and ground state.", "Learned potentials relaxed some other structures of this formula and put them higher, and DFT didn't calculate them, so one may still be lower."], "on_the_method": {"known_error": "Twenty donors' levels were 0.13 eV from measured ones on average, but the eight deeper than 0.1 eV were 0.3 off and the worst 1.2."}}, "run_times": {"this_property": ["Our DFT code, r²SCAN single point (28 atoms, 12 k-points): 21 s on 4 vCPUs (AMD EPYC).", "Our DFT code, r²SCAN single point (28 atoms, 48 k-points): 18 s on 16 vCPUs (AMD EPYC).", "Our DFT code, r²SCAN single point with band energies, 3 runs (28 atoms, 12 k-points): from 12 s (bands at 12 k-points) to 42 s (bands at 80 k-points) on 16 vCPUs (AMD EPYC), summing to 78 s.", "Our DFT code, HSE06 single point with band energies (28 atoms, 18 k-points, bands at 3 k-points): 4.7 min on 32 vCPUs (AMD EPYC).", "Our DFT code, r²SCAN single point with band energies (28 atoms, 30 k-points, bands at 4 k-points): 15 s on 16 vCPUs (AMD EPYC).", "Our DFT code, r²SCAN DFPT Γ-point phonons, permittivity and Born charges with their ground state (28 atoms, 24 k-points, further k-points of its own for the field's response): 3.1 min on 16 vCPUs (AMD EPYC).", "pydefect, finite-size charge corrections, 13 runs: 2 to 3 s each on 4 vCPUs (AMD EPYC), summing to 37 s.", "Its runs, timed or not, include those on the perfect crystal, and the semilocal search for the defect's structures."]}}